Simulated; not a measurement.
{"material": "amorphous Be₀.₆Ge₀.₄O₁.₂N₀.₁₃ on InAs", "family": "amorphous insulators on silicon, germanium and other cubic channels", "design": {"channel": "InAs", "host": "Be", "guest": "Ge", "share": 0.4, "nitrogen": 0.1}, "what": "one periodic stack of amorphous Be₀.₆Ge₀.₄O₁.₂N₀.₁₃ and InAs(001), with two interfaces", "formula": "Be51In48As40Ge34N12O113", "method": "A stack is periodic, with two abrupt interfaces on InAs(001), and has no native oxide, interlayer, hydrogen or fixed charge. Both of the channel's faces end in In. The insulator has just enough extra anions to take the electrons of the faces' cut bonds. The insulator was melted and quenched between the faces by the learned potential PET-MAD, with every mass set to 25 u, under restraints that keep the channel whole, its back bonds free of anions, the anions apart and the film unpolarised. Then r²SCAN relaxed it for up to about eight steps at one k-point, with the channel's inner planes held, and lined up the two sides by the potentials at their atoms. The insulator's edges are medians over 6 cells of the glass alone, which PET-MAD quenched and r²SCAN relaxed. They are from PBE0 with 1/ε∞ of exact exchange, in one snapshot of PET-MAD's zero-point and 300 K vibrations. The channel's edges are HSE06's at r²SCAN's lattice, with the valence edge raised as spin–orbit coupling raises r²SCAN's. The code is our DFT code, but for the channel's lattice and spin–orbit shift and the glass's ε∞, which are VASP's.", "check_against_measurements": {"summary": "This method failed its check, against internal photoemission from one group on 12 channels and photoemission from seven groups on silicon. Between channels, a change in the insulator's conduction edge over the channel's valence edge was 0.68 eV off (root mean square), where 0.5 was allowed and predicting no change gives 0.70. A change of insulator was 0.69 eV off for electrons, against 0.64, and 0.87 for holes, against 0.92. Without silica, both were about twice as far off as predicting no change. Against internal photoemission, the conduction edges of insulators other than silica lay 0.5 eV too low on silicon, on average, and 0.5 eV too high on germanium. Barriers for holes were 0.7 eV too high on average, and Al₂O₃'s and HfO₂'s on silicon 0.9 to 2.3 eV too high. Nine of the alloy channels weren't compared, SiGe among them. The channel's gap, which the barrier for electrons subtracts, is unchecked, as are the density, the permittivity and the bonds.", "properties": {}}, "caveats": ["The potential feels no long-range field, and it sets where the ions near the interface end up, and so the interface's dipole. Melting eight pairs again in r²SCAN moved their mean barriers by up to 0.7 eV, and the standard errors leave that out.", "A stack has a gap if r²SCAN gives it over 0.3 eV at its one k-point. The others are averaged in, and the mean is unsound if they are the majority.", "By our own rule, a cell is partly crystallised if its cations' strongest Bragg peak is over half a perfect crystal's. Glassy ones have 0.15 to 0.4 of it, and some lie between.", "The hybrid's gaps of these glasses can miss those of real films by about 2 eV either way. Silica's is 9.9 eV against a measured 8.9 (Afanas'ev and Stesmans, 2000)."], "this_stack": {"electron_barrier_ev": 3.628, "hole_barrier_ev": 2.072, "r2scan_gap_at_one_k_point_ev": 0.004}, "mean_of_all_stacks": {"electron_barrier_ev": 2.622, "hole_barrier_ev": 3.079, "percent_with_a_gap": 80.0}, "partly_crystallised": false, "strongest_bragg_peak_of_the_cations": 0.158, "mean_atom_of_the_channel_faces": {"bonds_to_insulator_anions": 2.312, "bonds_to_insulator_cations": 0.5, "bonds_along_the_face": 0.0, "share_with_under_four_bonds": 0.0}, "largest_force_left_ev_angstrom": 0.028, "quench_ps": 15.0, "structure_from_learned_potential": {"lattice_angstrom": [[12.219, 0.0, 0.0], [0.0, 12.219, 0.0], [0.0, 0.0, 33.207]], "sites_fractional": [["In", 0.999, 0.0087, 0.4505], ["In", 0.2144, 0.2374, 0.4449], ["In", 0.9368, 0.5049, 0.479], ["In", 0.2933, 0.7668, 0.4656], ["In", 0.4924, 0.0156, 0.4687], ["In", 0.7807, 0.2612, 0.4451], ["In", 0.4898, 0.5027, 0.4591], ["In", 0.705, 0.7527, 0.4568], ["As", 0.1059, 0.3994, 0.416], ["As", 0.3737, 0.1236, 0.4135], ["As", 0.1325, 0.8649, 0.4189], ["As", 0.3727, 0.6269, 0.4116], ["As", 0.6234, 0.3777, 0.4148], ["As", 0.8838, 0.1241, 0.4004], ["As", 0.6017, 0.8882, 0.4114], ["As", 0.8597, 0.632, 0.421], ["In", 0.0124, 0.2643, 0.365], ["In", 0.248, 0.9944, 0.3687], ["In", 1.0, 0.7486, 0.3709], ["In", 0.2461, 0.4961, 0.368], ["In", 0.4997, 0.2494, 0.3682], ["In", 0.7429, 0.9928, 0.3664], ["In", 0.4992, 0.7477, 0.3663], ["In", 0.7496, 0.5028, 0.3689], ["As", 0.125, 0.125, 0.322], ["As", 0.375, 0.375, 0.322], ["As", 0.125, 0.625, 0.322], ["As", 0.375, 0.875, 0.322], ["As", 0.625, 0.125, 0.322], ["As", 0.875, 0.375, 0.322], ["As", 0.625, 0.625, 0.322], ["As", 0.875, 0.875, 0.322], ["In", 0.0, 0.0, 0.276], ["In", 0.25, 0.25, 0.276], ["In", 0.0, 0.5, 0.276], ["In", 0.25, 0.75, 0.276], ["In", 0.5, 0.0, 0.276], ["In", 0.75, 0.25, 0.276], ["In", 0.5, 0.5, 0.276], ["In", 0.75, 0.75, 0.276], ["As", 0.125, 0.375, 0.23], ["As", 0.375, 0.125, 0.23], ["As", 0.125, 0.875, 0.23], ["As", 0.375, 0.625, 0.23], ["As", 0.625, 0.375, 0.23], ["As", 0.875, 0.125, 0.23], ["As", 0.625, 0.875, 0.23], ["As", 0.875, 0.625, 0.23], ["In", 0.0, 0.25, 0.184], ["In", 0.25, 0.0, 0.184], ["In", 0.0, 0.75, 0.184], ["In", 0.25, 0.5, 0.184], ["In", 0.5, 0.25, 0.184], ["In", 0.75, 0.0, 0.184], ["In", 0.5, 0.75, 0.184], ["In", 0.75, 0.5, 0.184], ["As", 0.125, 0.125, 0.138], ["As", 0.375, 0.375, 0.138], ["As", 0.125, 0.625, 0.138], ["As", 0.375, 0.875, 0.138], ["As", 0.625, 0.125, 0.138], ["As", 0.875, 0.375, 0.138], ["As", 0.625, 0.625, 0.138], ["As", 0.875, 0.875, 0.138], ["In", 0.0037, 0.9932, 0.093], ["In", 0.2589, 0.2454, 0.0937], ["In", 0.0035, 0.5003, 0.0921], ["In", 0.2541, 0.7461, 0.0936], ["In", 0.5038, 0.999, 0.0922], ["In", 0.759, 0.2438, 0.0935], ["In", 0.5042, 0.498, 0.0903], ["In", 0.7514, 0.7498, 0.0908], ["As", 0.147, 0.3845, 0.0503], ["As", 0.3835, 0.1262, 0.0464], ["As", 0.1217, 0.8597, 0.0487], ["As", 0.3834, 0.636, 0.0465], ["As", 0.6392, 0.3692, 0.0493], ["As", 0.8862, 0.1233, 0.0462], ["As", 0.6337, 0.8849, 0.0438], ["As", 0.8806, 0.625, 0.0454], ["In", 0.031, 0.246, 0.01], ["In", 0.2503, 0.9901, 0.0102], ["In", 0.002, 0.7407, 0.9964], ["In", 0.2806, 0.4921, 0.0016], ["In", 0.514, 0.2518, 0.0014], ["In", 0.743, 0.0272, 0.9992], ["In", 0.4988, 0.7684, 0.9997], ["In", 0.7484, 0.504, 0.0028], ["O", 0.9388, 0.1994, 0.6419], ["Be", 0.4493, 0.078, 0.5821], ["O", 0.1887, 0.2945, 0.7413], ["Ge", 0.3167, 0.348, 0.526], ["O", 0.9755, 0.0485, 0.9116], ["O", 0.8621, 0.7316, 0.564], ["Ge", 0.439, 0.1873, 0.9048], ["O", 0.5543, 0.6167, 0.8395], ["O", 0.4598, 0.0295, 0.7192], ["O", 0.636, 0.6322, 0.9897], ["O", 0.0777, 0.3529, 0.6095], ["O", 0.2746, 0.5533, 0.8189], ["O", 0.7578, 0.7314, 0.8374], ["O", 0.2562, 0.3863, 0.8682], ["Be", 0.5892, 0.3555, 0.8323], ["N", 0.6622, 0.6439, 0.7645], ["O", 0.7511, 0.6669, 0.9163], ["O", 0.5078, 0.7371, 0.6299], ["O", 0.777, 0.1065, 0.8712], ["Be", 0.7384, 0.8609, 0.8485], ["O", 0.5367, 0.775, 0.714], ["Ge", 0.7661, 0.0615, 0.5019], ["Ge", 0.1534, 0.0336, 0.6691], ["O", 0.6682, 0.805, 0.5187], ["O", 0.5818, 0.4102, 0.7086], ["Be", 0.7636, 0.0592, 0.8269], ["Ge", 0.5705, 0.5508, 0.7876], ["N", 0.3961, 0.8829, 0.4916], ["Be", 0.6887, 0.408, 0.9108], ["O", 0.7291, 0.2618, 0.7495], ["Ge", 0.9788, 0.6488, 0.5657], ["Ge", 0.8911, 0.7932, 0.7341], ["Be", 0.5663, 0.5055, 0.8688], ["O", 0.3013, 0.7706, 0.6044], ["O", 0.1965, 0.42, 0.5134], ["Be", 0.5709, 0.9319, 0.8186], ["Be", 0.9374, 0.2282, 0.6871], ["N", 0.914, 0.6788, 0.768], ["O", 0.1613, 0.1784, 0.665], ["O", 0.9183, 0.7525, 0.6858], ["O", 0.998, 0.2466, 0.7787], ["O", 0.5389, 0.7601, 0.9361], ["Be", 0.1256, 0.8308, 0.8425], ["O", 0.5053, 0.044, 0.8102], ["O", 0.9848, 0.3706, 0.974], ["Ge", 0.3719, 0.6183, 0.7347], ["Be", 0.3728, 0.3512, 0.8451], ["N", 0.0354, 0.5932, 0.5198], ["O", 0.3803, 0.8914, 0.6662], ["Be", 0.2225, 0.5011, 0.8571], ["Be", 0.8575, 0.6485, 0.6728], ["Be", 0.013, 0.9354, 0.783], ["Be", 0.8692, 0.3102, 0.5162], ["O", 0.9138, 0.3042, 0.5636], ["O", 0.1941, 0.2243, 0.82], ["Be", 0.358, 0.9701, 0.7007], ["O", 0.5311, 0.3921, 0.5713], ["Ge", 0.0221, 0.6035, 0.9034], ["Be", 0.8467, 0.0091, 0.8974], ["Ge", 0.0826, 0.1525, 0.8043], ["O", 0.7118, 0.9488, 0.8108], ["O", 0.6443, 0.4279, 0.7973], ["Be", 0.2393, 0.0184, 0.7606], ["Ge", 0.3152, 0.8719, 0.9314], ["O", 0.0107, 0.011, 0.673], ["Be", 0.3926, 0.8307, 0.7838], ["O", 0.8767, 0.5309, 0.6867], ["O", 0.3292, 0.7255, 0.7693], ["O", 0.8122, 0.1344, 0.794], ["O", 0.6364, 0.1515, 0.9751], ["Be", 0.7895, 0.144, 0.7449], ["O", 0.1128, 0.0292, 0.7797], ["Ge", 0.0076, 0.2257, 0.5948], ["O", 0.5879, 0.1845, 0.6837], ["Be", 0.9545, 0.8286, 0.8602], ["O", 0.1297, 0.196, 0.5666], ["O", 0.4717, 0.3404, 0.6449], ["Ge", 0.6762, 0.1368, 0.9209], ["Be", 0.9296, 0.0661, 0.6368], ["O", 0.9378, 0.6931, 0.875], ["O", 0.1001, 0.1278, 0.4794], ["O", 0.9842, 0.1477, 0.8424], ["O", 0.1799, 0.6487, 0.662], ["Ge", 0.7861, 0.6535, 0.7927], ["Ge", 0.2405, 0.2759, 0.6914], ["O", 0.0766, 0.7288, 0.5904], ["N", 0.6134, 0.9471, 0.6599], ["O", 0.241, 0.5505, 0.7343], ["Ge", 0.1782, 0.5241, 0.6885], ["N", 0.1957, 0.9717, 0.9399], ["Be", 0.3102, 0.8996, 0.6236], ["O", 0.8183, 0.4427, 0.5248], ["O", 0.2267, 0.7583, 0.8405], ["O", 0.5096, 0.2109, 0.7573], ["O", 0.0389, 0.627, 0.9544], ["Ge", 0.1716, 0.1235, 0.5258], ["O", 0.7506, 0.0046, 0.5509], ["N", 0.9167, 0.9357, 0.7494], ["O", 0.324, 0.9365, 0.7823], ["O", 0.9545, 0.0854, 0.5841], ["O", 0.3663, 0.8782, 0.9822], ["O", 0.6498, 0.0758, 0.4728], ["Be", 0.6401, 0.7512, 0.7385], ["Ge", 0.5982, 0.0438, 0.6998], ["O", 0.4017, 0.6203, 0.684], ["N", 0.2145, 0.5434, 0.5843], ["O", 0.5495, 0.0993, 0.8997], ["Be", 0.4683, 0.2182, 0.6558], ["O", 0.024, 0.8582, 0.8183], ["Ge", 0.1779, 0.5573, 0.5298], ["O", 0.0717, 0.8454, 0.8866], ["O", 0.7993, 0.2009, 0.5061], ["Be", 0.8034, 0.2426, 0.8745], ["O", 0.6058, 0.8486, 0.8643], ["O", 0.2038, 0.9651, 0.6289], ["Ge", 0.9942, 0.4754, 0.7037], ["N", 0.5678, 0.509, 0.921], ["Ge", 0.0515, 0.9331, 0.9272], ["O", 0.9306, 0.5387, 0.5964], ["Be", 0.3901, 0.0376, 0.7932], ["Be", 0.9027, 0.2215, 0.8113], ["O", 0.3953, 0.9523, 0.5891], ["O", 0.3213, 0.3378, 0.5795], ["O", 0.6197, 0.2331, 0.8231], ["O", 0.5887, 0.6305, 0.484], ["N", 0.6627, 0.609, 0.5692], ["O", 0.7053, 0.2726, 0.9061], ["O", 0.1528, 0.593, 0.8812], ["Be", 0.9424, 0.5497, 0.7794], ["O", 0.7395, 0.4138, 0.6077], ["Be", 0.5656, 0.7466, 0.834], ["O", 0.1432, 0.1941, 0.8977], ["N", 0.4433, 0.5248, 0.7655], ["Be", 0.4629, 0.3107, 0.5997], ["Be", 0.7639, 0.4326, 0.8274], ["O", 0.4884, 0.4051, 0.8547], ["O", 0.4622, 0.1736, 0.6094], ["O", 0.1525, 0.1456, 0.9851], ["O", 0.6994, 0.0431, 0.7373], ["O", 0.3618, 0.2186, 0.8636], ["Ge", 0.1968, 0.6734, 0.6111], ["Be", 0.3441, 0.4719, 0.7917], ["O", 0.4208, 0.3843, 0.4943], ["O", 0.7, 0.8418, 0.5959], ["Ge", 0.5839, 0.6871, 0.5331], ["Be", 0.2726, 0.2571, 0.782], ["Be", 0.7604, 0.9408, 0.7616], ["Be", 0.7299, 0.246, 0.799], ["Be", 0.2204, 0.703, 0.8832], ["O", 0.6917, 0.4497, 0.8667], ["O", 0.4167, 0.9099, 0.8988], ["O", 0.7621, 0.024, 0.9369], ["N", 0.2463, 0.4068, 0.6624], ["O", 0.8475, 0.8977, 0.8724], ["Be", 0.4103, 0.1519, 0.7343], ["O", 0.4578, 0.7182, 0.5516], ["Ge", 0.8505, 0.4338, 0.5763], ["Be", 0.9385, 0.024, 0.713], ["Be", 0.8405, 0.0348, 0.5842], ["O", 0.4422, 0.4136, 0.9963], ["Be", 0.542, 0.1614, 0.7998], ["Ge", 0.6031, 0.2835, 0.7266], ["O", 0.4497, 0.0702, 0.5334], ["O", 0.9661, 0.4738, 0.8948], ["Ge", 0.9138, 0.3817, 0.9298], ["O", 0.485, 0.2991, 0.9351], ["O", 0.9961, 0.3286, 0.7042], ["O", 0.2781, 0.2157, 0.5066], ["Be", 0.8106, 0.6883, 0.8778], ["Ge", 0.6255, 0.6408, 0.9365], ["O", 0.2365, 0.9986, 0.7121], ["O", 0.0129, 0.4628, 0.7584], ["O", 0.3469, 0.3486, 0.798], ["Be", 0.7187, 0.9302, 0.6319], ["O", 0.7422, 0.8264, 0.7403], ["Ge", 0.2061, 0.1228, 0.9367], ["O", 0.3702, 0.2102, 0.6935], ["Ge", 0.4491, 0.4433, 0.9428], ["Ge", 0.3589, 0.9541, 0.5365], ["O", 0.817, 0.0045, 0.6281], ["O", 0.757, 0.6668, 0.6463], ["Be", 0.5253, 0.8488, 0.9002], ["Be", 0.711, 0.883, 0.5525], ["O", 0.2178, 0.9917, 0.5338], ["Be", 0.0518, 0.3305, 0.7491], ["O", 0.8626, 0.9688, 0.4835], ["O", 0.9189, 0.3382, 0.4724], ["Ge", 0.2105, 0.4055, 0.6084], ["O", 0.3208, 0.1308, 0.7692], ["Ge", 0.7502, 0.7035, 0.5978], ["Be", 0.5283, 0.4267, 0.6682], ["Be", 0.4241, 0.7468, 0.5937], ["O", 0.2607, 0.745, 0.9232], ["O", 0.7823, 0.4344, 0.9453], ["O", 0.2674, 0.6447, 0.5064], ["O", 0.8862, 0.1379, 0.714], ["O", 0.8171, 0.3064, 0.8303], ["O", 0.3477, 0.1359, 0.9419], ["O", 0.8432, 0.5239, 0.8098], ["Be", 0.27, 0.6754, 0.8082], ["Ge", 0.6159, 0.4832, 0.595], ["O", 0.5587, 0.5277, 0.6414], ["Be", 0.495, 0.6279, 0.6551], ["O", 0.3185, 0.4993, 0.9408], ["Be", 0.227, 0.2631, 0.8648], ["Be", 0.0069, 0.1645, 0.8896], ["O", 0.9148, 0.2577, 0.9025], ["O", 0.9698, 0.8804, 0.9648], ["Ge", 0.5161, 0.839, 0.6681], ["O", 0.5096, 0.8236, 0.8019]]}, "structure_after_r2scan": {"lattice_angstrom": [[12.219, 0.0, 0.0], [0.0, 12.219, 0.0], [0.0, 0.0, 33.207]], "sites_fractional": [["In", 0.9933, 0.0052, 0.4501], ["In", 0.2114, 0.2347, 0.446], ["In", 0.9262, 0.5008, 0.4804], ["In", 0.2871, 0.76, 0.4669], ["In", 0.4864, 0.014, 0.4702], ["In", 0.776, 0.2562, 0.4453], ["In", 0.4826, 0.4974, 0.4597], ["In", 0.6992, 0.7485, 0.4578], ["As", 0.1047, 0.397, 0.4167], ["As", 0.3709, 0.1221, 0.4138], ["As", 0.1294, 0.8625, 0.4193], ["As", 0.369, 0.6242, 0.4117], ["As", 0.6198, 0.3757, 0.4154], ["As", 0.8808, 0.1227, 0.3995], ["As", 0.5988, 0.8855, 0.4119], ["As", 0.856, 0.6305, 0.4214], ["In", 0.0118, 0.2635, 0.3658], ["In", 0.2455, 0.992, 0.3695], ["In", 0.9977, 0.7469, 0.3716], ["In", 0.2436, 0.4935, 0.3686], ["In", 0.4976, 0.2477, 0.3686], ["In", 0.7399, 0.9898, 0.367], ["In", 0.4966, 0.7452, 0.367], ["In", 0.7471, 0.5009, 0.3697], ["As", 0.125, 0.125, 0.322], ["As", 0.375, 0.375, 0.322], ["As", 0.125, 0.625, 0.322], ["As", 0.375, 0.875, 0.322], ["As", 0.625, 0.125, 0.322], ["As", 0.875, 0.375, 0.322], ["As", 0.625, 0.625, 0.322], ["As", 0.875, 0.875, 0.322], ["In", 0.0, 0.0, 0.276], ["In", 0.25, 0.25, 0.276], ["In", 0.0, 0.5, 0.276], ["In", 0.25, 0.75, 0.276], ["In", 0.5, 0.0, 0.276], ["In", 0.75, 0.25, 0.276], ["In", 0.5, 0.5, 0.276], ["In", 0.75, 0.75, 0.276], ["As", 0.125, 0.375, 0.23], ["As", 0.375, 0.125, 0.23], ["As", 0.125, 0.875, 0.23], ["As", 0.375, 0.625, 0.23], ["As", 0.625, 0.375, 0.23], ["As", 0.875, 0.125, 0.23], ["As", 0.625, 0.875, 0.23], ["As", 0.875, 0.625, 0.23], ["In", 0.0, 0.25, 0.184], ["In", 0.25, 0.0, 0.184], ["In", 0.0, 0.75, 0.184], ["In", 0.25, 0.5, 0.184], ["In", 0.5, 0.25, 0.184], ["In", 0.75, 0.0, 0.184], ["In", 0.5, 0.75, 0.184], ["In", 0.75, 0.5, 0.184], ["As", 0.125, 0.125, 0.138], ["As", 0.375, 0.375, 0.138], ["As", 0.125, 0.625, 0.138], ["As", 0.375, 0.875, 0.138], ["As", 0.625, 0.125, 0.138], ["As", 0.875, 0.375, 0.138], ["As", 0.625, 0.625, 0.138], ["As", 0.875, 0.875, 0.138], ["In", 0.001, 0.9949, 0.0922], ["In", 0.2567, 0.2468, 0.0932], ["In", 0.0001, 0.5019, 0.0921], ["In", 0.2504, 0.7494, 0.0931], ["In", 0.5018, 0.9999, 0.0917], ["In", 0.7561, 0.2459, 0.0929], ["In", 0.5012, 0.4998, 0.0899], ["In", 0.7483, 0.7515, 0.0905], ["As", 0.1399, 0.3835, 0.0501], ["As", 0.3765, 0.1229, 0.0458], ["As", 0.1135, 0.8572, 0.0478], ["As", 0.376, 0.6342, 0.0461], ["As", 0.6318, 0.3683, 0.0488], ["As", 0.8786, 0.121, 0.0455], ["As", 0.6273, 0.8823, 0.0428], ["As", 0.8724, 0.6221, 0.0454], ["In", 0.0221, 0.245, 0.0102], ["In", 0.24, 0.9893, 0.0092], ["In", 0.9912, 0.7372, 0.9957], ["In", 0.2705, 0.4908, 0.0011], ["In", 0.5043, 0.2497, 0.0013], ["In", 0.7345, 0.0257, 0.9981], ["In", 0.4877, 0.7678, 0.9989], ["In", 0.7381, 0.5037, 0.0018], ["O", 0.9237, 0.1944, 0.6415], ["Be", 0.4373, 0.0728, 0.5826], ["O", 0.1724, 0.2857, 0.741], ["Ge", 0.3046, 0.3449, 0.5264], ["O", 0.9586, 0.0431, 0.9112], ["O", 0.8477, 0.7262, 0.5646], ["Ge", 0.4233, 0.1814, 0.9052], ["O", 0.5379, 0.6091, 0.8389], ["O", 0.4433, 0.0223, 0.7184], ["O", 0.6221, 0.6286, 0.9895], ["O", 0.0643, 0.3475, 0.6085], ["O", 0.2546, 0.5472, 0.8187], ["O", 0.7417, 0.7241, 0.8374], ["O", 0.2394, 0.3799, 0.8677], ["Be", 0.562, 0.3408, 0.8277], ["N", 0.6472, 0.635, 0.764], ["O", 0.7379, 0.6642, 0.9175], ["O", 0.4926, 0.7293, 0.6294], ["O", 0.7604, 0.1009, 0.8706], ["Be", 0.7214, 0.8544, 0.8479], ["O", 0.5214, 0.7622, 0.712], ["Ge", 0.7611, 0.0547, 0.5013], ["Ge", 0.1379, 0.0258, 0.6681], ["O", 0.6562, 0.8006, 0.5187], ["O", 0.5571, 0.405, 0.7108], ["Be", 0.747, 0.0524, 0.8264], ["Ge", 0.5563, 0.5427, 0.7883], ["N", 0.3884, 0.8796, 0.4911], ["Be", 0.6776, 0.4061, 0.9105], ["O", 0.7122, 0.2558, 0.7487], ["Ge", 0.9648, 0.6439, 0.567], ["Ge", 0.8748, 0.7885, 0.7332], ["Be", 0.5574, 0.4968, 0.8685], ["O", 0.2874, 0.7643, 0.6035], ["O", 0.182, 0.4136, 0.5147], ["Be", 0.5535, 0.923, 0.8177], ["Be", 0.9216, 0.2214, 0.6867], ["N", 0.8975, 0.6723, 0.7674], ["O", 0.1457, 0.1705, 0.6639], ["O", 0.9063, 0.7413, 0.686], ["O", 0.9817, 0.2397, 0.7784], ["O", 0.5235, 0.755, 0.9353], ["Be", 0.1073, 0.8244, 0.8419], ["O", 0.4876, 0.0336, 0.8091], ["O", 0.977, 0.3664, 0.9727], ["Ge", 0.3544, 0.6102, 0.7332], ["Be", 0.357, 0.3446, 0.8457], ["N", 0.0232, 0.5906, 0.521], ["O", 0.3646, 0.883, 0.6659], ["Be", 0.2046, 0.4953, 0.8574], ["Be", 0.841, 0.6397, 0.6731], ["Be", 0.9959, 0.929, 0.7826], ["Be", 0.8612, 0.3045, 0.5164], ["O", 0.9014, 0.2984, 0.5637], ["O", 0.1783, 0.2166, 0.8197], ["Be", 0.3416, 0.9622, 0.7001], ["O", 0.5151, 0.3881, 0.571], ["Ge", 0.0051, 0.5969, 0.903], ["Be", 0.83, 0.0035, 0.8967], ["Ge", 0.0661, 0.1459, 0.804], ["O", 0.695, 0.9416, 0.8102], ["O", 0.6263, 0.4188, 0.7982], ["Be", 0.2211, 0.0099, 0.7598], ["Ge", 0.2985, 0.8671, 0.9309], ["O", 0.995, 0.0045, 0.6724], ["Be", 0.3758, 0.8224, 0.7825], ["O", 0.8567, 0.5222, 0.688], ["O", 0.3124, 0.7164, 0.7682], ["O", 0.7952, 0.1278, 0.7933], ["O", 0.6283, 0.1515, 0.9752], ["Be", 0.7731, 0.1376, 0.7441], ["O", 0.0956, 0.022, 0.7794], ["Ge", 0.9951, 0.2192, 0.5949], ["O", 0.5722, 0.1791, 0.6829], ["Be", 0.9369, 0.8227, 0.8599], ["O", 0.1175, 0.1901, 0.5663], ["O", 0.4558, 0.3367, 0.6451], ["Ge", 0.6618, 0.1341, 0.9204], ["Be", 0.9148, 0.0608, 0.6367], ["O", 0.9214, 0.6863, 0.8743], ["O", 0.0943, 0.124, 0.4785], ["O", 0.9675, 0.1408, 0.842], ["O", 0.1687, 0.6436, 0.6631], ["Ge", 0.7703, 0.6467, 0.7932], ["Ge", 0.2237, 0.268, 0.6909], ["O", 0.0616, 0.7237, 0.5924], ["N", 0.5977, 0.9411, 0.6595], ["O", 0.2268, 0.5387, 0.7342], ["Ge", 0.1606, 0.5166, 0.6882], ["N", 0.1794, 0.9668, 0.9395], ["Be", 0.2958, 0.8932, 0.6231], ["O", 0.8069, 0.4366, 0.5246], ["O", 0.2086, 0.752, 0.8398], ["O", 0.4924, 0.2028, 0.7564], ["O", 0.019, 0.62, 0.954], ["Ge", 0.1622, 0.1191, 0.5257], ["O", 0.7434, 0.9967, 0.55], ["N", 0.8998, 0.9297, 0.7488], ["O", 0.3061, 0.927, 0.7811], ["O", 0.9431, 0.0785, 0.5843], ["O", 0.3526, 0.8746, 0.9814], ["O", 0.6449, 0.0706, 0.472], ["Be", 0.6245, 0.7427, 0.7372], ["Ge", 0.5814, 0.0382, 0.6991], ["O", 0.3902, 0.6023, 0.6836], ["N", 0.2015, 0.5386, 0.585], ["O", 0.5341, 0.0935, 0.9008], ["Be", 0.4508, 0.2141, 0.6556], ["O", 0.0052, 0.8494, 0.8174], ["Ge", 0.1651, 0.5519, 0.5305], ["O", 0.054, 0.841, 0.886], ["O", 0.7957, 0.1937, 0.5055], ["Be", 0.7868, 0.2374, 0.8738], ["O", 0.5873, 0.8413, 0.8632], ["O", 0.1885, 0.9569, 0.6281], ["Ge", 0.9767, 0.4678, 0.7033], ["N", 0.5554, 0.5029, 0.921], ["Ge", 0.0355, 0.9285, 0.9269], ["O", 0.9153, 0.533, 0.5971], ["Be", 0.3723, 0.028, 0.7922], ["Be", 0.8859, 0.2144, 0.8107], ["O", 0.3826, 0.9471, 0.5892], ["O", 0.3082, 0.3334, 0.5798], ["O", 0.6018, 0.2221, 0.8214], ["O", 0.58, 0.6265, 0.4836], ["N", 0.649, 0.6036, 0.5692], ["O", 0.6881, 0.2699, 0.9043], ["O", 0.1367, 0.5871, 0.8815], ["Be", 0.9253, 0.539, 0.7789], ["O", 0.7246, 0.4057, 0.6069], ["Be", 0.5463, 0.7392, 0.8335], ["O", 0.1264, 0.1889, 0.8972], ["N", 0.4247, 0.5222, 0.7677], ["Be", 0.4475, 0.3067, 0.5999], ["Be", 0.7489, 0.4263, 0.8285], ["O", 0.4752, 0.3965, 0.8543], ["O", 0.4463, 0.1697, 0.6094], ["O", 0.1413, 0.1422, 0.9853], ["O", 0.6824, 0.0367, 0.7368], ["O", 0.3466, 0.2129, 0.8637], ["Ge", 0.183, 0.6681, 0.6121], ["Be", 0.3217, 0.4658, 0.7918], ["O", 0.4044, 0.3795, 0.4924], ["O", 0.6851, 0.8369, 0.5957], ["Ge", 0.5719, 0.6826, 0.5329], ["Be", 0.2563, 0.2487, 0.7815], ["Be", 0.743, 0.9343, 0.7606], ["Be", 0.7134, 0.2388, 0.7982], ["Be", 0.2032, 0.6977, 0.8829], ["O", 0.6863, 0.4565, 0.868], ["O", 0.3993, 0.9042, 0.8976], ["O", 0.7462, 0.0193, 0.936], ["N", 0.2293, 0.3993, 0.6626], ["O", 0.8299, 0.8915, 0.872], ["Be", 0.3933, 0.1438, 0.7334], ["O", 0.4443, 0.7135, 0.5504], ["Ge", 0.837, 0.4273, 0.5764], ["Be", 0.9228, 0.0177, 0.7124], ["Be", 0.8295, 0.0272, 0.584], ["O", 0.4305, 0.4107, 0.9967], ["Be", 0.5256, 0.1491, 0.798], ["Ge", 0.5859, 0.2762, 0.7259], ["O", 0.4421, 0.0642, 0.5338], ["O", 0.9506, 0.4671, 0.8938], ["Ge", 0.9013, 0.3751, 0.9295], ["O", 0.4688, 0.2934, 0.9355], ["O", 0.9808, 0.3215, 0.7037], ["O", 0.2699, 0.2109, 0.5076], ["Be", 0.7944, 0.6809, 0.878], ["Ge", 0.611, 0.6362, 0.9361], ["O", 0.2202, 0.9911, 0.7113], ["O", 0.9972, 0.4551, 0.7579], ["O", 0.3302, 0.3427, 0.7979], ["Be", 0.7031, 0.9255, 0.6314], ["O", 0.7257, 0.8185, 0.7396], ["Ge", 0.1901, 0.1177, 0.9362], ["O", 0.3539, 0.2035, 0.693], ["Ge", 0.4373, 0.4382, 0.943], ["Ge", 0.35, 0.9488, 0.5365], ["O", 0.8024, 0.9986, 0.6278], ["O", 0.7411, 0.6632, 0.6469], ["Be", 0.5078, 0.8431, 0.8994], ["Be", 0.6994, 0.8776, 0.5524], ["O", 0.2093, 0.9869, 0.5326], ["Be", 0.0357, 0.3224, 0.7486], ["O", 0.8561, 0.9616, 0.4821], ["O", 0.913, 0.3345, 0.4727], ["Ge", 0.1966, 0.4001, 0.6086], ["O", 0.3044, 0.1224, 0.7686], ["Ge", 0.7353, 0.6984, 0.5982], ["Be", 0.5101, 0.4233, 0.669], ["Be", 0.4099, 0.7387, 0.593], ["O", 0.2429, 0.7402, 0.923], ["O", 0.7704, 0.4265, 0.9459], ["O", 0.2561, 0.6333, 0.5048], ["O", 0.8698, 0.1313, 0.7133], ["O", 0.7995, 0.2999, 0.8297], ["O", 0.3319, 0.1292, 0.9418], ["O", 0.8266, 0.5163, 0.8086], ["Be", 0.251, 0.669, 0.8076], ["Ge", 0.6019, 0.4773, 0.5949], ["O", 0.5491, 0.5214, 0.642], ["Be", 0.4849, 0.6216, 0.6554], ["O", 0.3062, 0.4934, 0.9403], ["Be", 0.2099, 0.256, 0.8645], ["Be", 0.9897, 0.1585, 0.8891], ["O", 0.898, 0.2511, 0.9024], ["O", 0.9547, 0.877, 0.9652], ["Ge", 0.5011, 0.8326, 0.6672], ["O", 0.4929, 0.814, 0.8004]]}, "definitions": "The barrier for holes is the channel's valence edge less the insulator's, and that for electrons is the insulator's conduction edge less the channel's. By our own rule, the glass's valence edge passes over one filled level for every 20 anions, which in oxides usually puts it 0.2 to 0.7 eV under the highest, and with nitrogen can put it further. Its conduction edge passes over up to as many empty levels that are spread over fewer than ten atoms.", "run_times": ["r²SCAN and HSE06 on the channel's crystal in our DFT code (8 atoms): 52 s on 16 vCPUs (AMD EPYC).", "melt, quench and vibrations of the glass with PET-MAD, 6 runs (133 atoms): 1,301 to 3,089 s each on 4 vCPUs (AMD EPYC, Intel Xeon).", "r²SCAN relaxation of the glass in our DFT code, 6 runs (133 atoms): 210 to 521 s each on 16 vCPUs (AMD EPYC, Intel Xeon).", "levels of the glass in our DFT code, once with HSE06 and twice with dielectric-dependent PBE0, 6 runs (133 atoms): 269 to 486 s each on 16 vCPUs (AMD EPYC, Intel Xeon).", "melt and quench of the insulator on the channel with PET-MAD, 10 runs (298 atoms): 1,606 to 2,785 s each on 16 vCPUs (AMD EPYC).", "r²SCAN relaxation of the stack in our DFT code, 10 runs (298 atoms): 265 to 815 s each on 16 vCPUs (AMD EPYC, Intel Xeon)."]}